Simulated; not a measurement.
{"formula": "Tl6SeI4", "space_group": "P4/mnc", "property": "the gap in a hybrid whose exact exchange follows the crystal's screening at every distance", "method": {"name": "a range-separated dielectric-dependent hybrid, starting from the crystal as relaxed in r²SCAN+rVV10", "program": "dft", "run_in": "DD-RSH-CAM with spin–orbit coupling", "in_general": "DD-RSH-CAM (Chen et al., 2018, Phys. Rev. Materials 2, 073803) has full exact exchange at short range, and at long range a share 1/ε∞, by r²SCAN. Elements beyond Ni bring spin–orbit coupling, except beside some lanthanides. Zero-point motion is omitted. On 37 semiconductors without O or Cu, at measured cells, its mean error was 0.16 eV, and plain HSE06's 0.22. Many oxides' gaps are 0.5 to 1 eV too wide. The DFT code gives the permittivity, the screening and the levels. Our own scripts fit the range, and find the band edges, taking levels between the k-mesh's points from a like hybrid of shorter range."}, "values": {"band_gap_by_DD-RSH-CAM_in_eV": 1.89, "excess_of_the_least_direct_gap_over_the_band_gap_by_DD-RSH-CAM_in_eV": 0, "electronic_permittivity_by_r²SCAN": 7.04, "inverse_range_of_the_screening_in_Å⁻¹": 1.12}, "structure": {"cell": {"a": 9.126, "c": 9.696}, "sites": [["Tl", "4e", 0, 0, 0.3064], ["Tl", "8h", 0.1106, 0.3181, 0], ["Se", "2a", 0, 0, 0], ["I", "8g", 0.1632, 0.6632, 0.25]], "relaxed_in": "r²SCAN+rVV10", "starting_structure": "a measured one from the Crystallography Open Database"}, "notes_on_the_results": {"notes": ["The DFT code calculated the crystal as relaxed in r²SCAN+rVV10, with no atom moved, and made its orbitals self-consistent in the dielectric-dependent hybrid DD-RSH-CAM. Here its share of exact exchange falls from 100% at short range to 14.2% at long range, and the rest is PBE's. The share is half way down when two electrons are 0.43 Å apart.", "The share at long range is the inverse of the electronic permittivity, which by perturbation theory in r²SCAN is 7.04, the mean of the principal values 6.83, 6.83 and 7.46.", "The inverse range, μ = 1.12 Å⁻¹, is fitted to the screening, as calculated at 1830 wavevectors in the random-phase approximation on r²SCAN's bands.", "Band gap in DD-RSH-CAM, with spin–orbit coupling: 1.89 eV, direct, at Γ. Without the coupling the band gap is 2.10 eV. The change that the coupling makes was found on a coarser k-mesh."]}, "run_times": {"this_calculation": ["r²SCAN DFPT permittivity and Born charges with their ground state (22 atoms, 3×3×3 k-mesh, 5×5×5 k-mesh for the density and further k-points of its own for the field's response): 4.3 min on 16 vCPUs (AMD EPYC).", "RPA@r²SCAN dielectric matrix at one q-point with its ground state (22 atoms, 1 k-point, 3,369 empty bands, 100 eV screening cutoff): 1.7 min on 16 vCPUs (AMD EPYC).", "DD-RSH-CAM single point (22 atoms, 3×3×3 k-mesh): 1.8 min on 32 vCPUs (AMD EPYC).", "DD-RSH-CAM single point (22 atoms, 4 k-points): 58 s on 16 vCPUs (AMD EPYC).", "DD-RSH-CAM's screened stand-in single point with band energies (22 atoms, 3×3×3 k-mesh, bands at 2 k-points): 2.2 min on 32 vCPUs (AMD EPYC).", "DD-RSH-CAM's screened stand-in single point with band energies (22 atoms, 4 k-points, bands at 1 k-point): 74 s on 16 vCPUs (AMD EPYC).", "r²SCAN+SOC single point with band energies (22 atoms, 8 k-points, with a search for the band edges over many further k-points): 53 s on 16 vCPUs (Intel Xeon).", "DD-RSH-CAM+SOC single point (22 atoms, 4 k-points): 12 min on 32 vCPUs (AMD EPYC).", "Together these used 11 vCPU-hours."]}}